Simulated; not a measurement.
{"formula": "LaGaO3", "space_group": "I4/mcm", "property": "dielectric response", "method": {"name": "r²SCAN perturbation theory, at 0 K", "program": "dft", "known_error": "In our tests against measurements, in r²SCAN, electronic permittivities of main-group and closed-shell compounds were typically 4% too high (65 crystals)."}, "notes": ["The indices and the reflectance, at normal incidence, hold well below the gap and above the vibrations, and the polarisability is by Clausius and Mossotti's relation. A single permittivity is a mean over directions, and the single index and the reflectance follow from the mean electronic permittivity. The principal indices are listed lowest first, and the birefringence is their spread.", "Tensors have x along a and y in the plane of a and b, and a Born tensor is that of the atom at its site's listed position, with a row for each direction of the field. An element's sites are numbered in the structure's order.", "The listed frequencies are harmonic, at Γ and transverse, with each degenerate set given once, and a negative one is imaginary. Stability away from Γ wasn't calculated.", "The remaining notes are on the crystal's structure and ground state.", "The gap in r²SCAN is typically 20 to 30% too narrow, by our tests."], "structure": {"cell": {"a": 5.471, "c": 7.847}, "sites": [["La", "4b", 0, 0.5, 0.25], ["Ga", "4c", 0, 0, 0], ["O", "4a", 0, 0, 0.25], ["O", "8h", 0.1996, 0.6996, 0]], "relaxed_in": "r²SCAN", "starting_structure": "a calculated one from the Open Quantum Materials Database"}, "values": {"static_permittivity": null, "electronic_permittivity": 4.67, "ionic_permittivity": null, "refractive_index": 2.16, "principal_refractive_indices": [2.141, 2.141, 2.203], "birefringence": 0.063, "reflectance_below_the_gap": 0.135, "electronic_polarisability_Å3_per_formula_unit": 7.72, "static_permittivity_tensor": null, "electronic_permittivity_tensor": [[4.58, 0, 0], [0, 4.58, 0], [0, 0, 4.86]], "born_charges_e": [{"site": "La", "mean": 4.34, "tensor": [[4.1, 0, 0], [0, 4.1, 0], [0, 0, 4.82]]}, {"site": "Ga", "mean": 3.31, "tensor": [[3.32, 0.09, 0], [-0.09, 3.32, 0], [0, 0, 3.3]]}, {"site": "O1", "mean": -2.55, "tensor": [[-2.4, 0, 0], [0, -2.4, 0], [0, 0, -2.84]]}, {"site": "O2", "mean": -2.55, "tensor": [[-2.51, 0.21, 0], [0.21, -2.51, 0], [0, 0, -2.64]]}], "infrared_active_frequencies_cm-1": [139, 163, 250, 290, 291, 299, 589, 615], "permittivity_that_each_adds": null, "other_optical_frequencies_cm-1": [-94, 140, 149, 266, 302, 333, 412, 418, 419, 438, 731], "highest_polar_longitudinal_frequency_cm-1": 681}, "ground_state": {"method": "r²SCAN", "program": "dft", "energy_above_hull_meV_per_atom": 6, "magnetic_order": "none"}, "notes_on_the_results": {"notes": ["The static permittivity is too unsure to count as a result. A vibration at Γ is imaginary, at 94i cm⁻¹, so in r²SCAN the crystal would distort, unless zero-point motion or heat holds it. The ions' response holds only at a minimum. Moving the atoms along the vibration at 94i cm⁻¹ would lower the space group to C2/c or C2/m, or further, depending on how its components are combined. As calculated, the static permittivity would be 31.9 in the plane of a and b and 28.8 along c, with a mean of 30.9.", "The lowest optical vibration's kinetic energy is 93% O, and the highest one's 100% O.", "By site, the lowest vibration's kinetic energy is 55% O1 and 39% O2.", "The structure's symmetry forbids piezoelectricity.", "The remaining notes are on the crystal's structure and ground state.", "The crystal lies 6 meV per atom above another structure of this formula, a measured one (COD 1526869) in space group Pnma."]}, "run_times": {"this_property": ["r²SCAN DFPT Γ-point phonons, permittivity and Born charges with their ground state (10 atoms, 75 k-points, further k-points of its own for the field's response): 15 s on 16 vCPUs (AMD EPYC)."]}}